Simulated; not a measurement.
{"formula": "PmNpO4", "space_group": "P4/mbm", "property": "relaxed structure and formation energy", "method": {"name": "r²SCAN", "program": "Our DFT code, and our DFT code for spin–orbit coupling", "known_error": "On compounds of Pa to Cm in our tests, with or without rVV10, it missed over 50 measured formation enthalpies by 0.07 to 0.08 eV per atom and 147 volumes by 2.2% on average."}, "notes": ["A learned potential took the relaxation's first steps, and DFT finished it. No distortion of lower symmetry was looked for, except any that an order of spins or orbitals brings, so the crystal may be unstable against one.", "The values with spin–orbit coupling rest on a further run, with no atom moved and the spins started along c. All the others leave it out. With Pa to Cm we haven't tested the coupling's effect on the formation energy against measurement, and it can differ much between functionals and between programs.", "The hull is built from a list of measured and predicted phases of these elements, in the same method. Most of those were relaxed by a learned potential and then loosely by DFT, which in a few left the potential's cell as it was.", "The density takes Pm's mass number as 145.", "The formation energy is relative to double hcp Pm, α-Np and O₂ molecules.", "Pm is calculated as trivalent, with its 4f electrons held in the core, so their moment and levels are left out. Its PAW file is pslibrary's, regenerated with an added f projector that was set by agreement with VASP.", "A partly filled 5f shell has several states in r²SCAN, and a calculation can end in one that is up to 0.1 eV per atom above the lowest, with another gap and another ranking of the magnetic orders.", "The moments on neptunium are the spins alone, without the orbital moment, which opposes the spin and is usually as large or larger. The real moments on neptunium, and their order, may be quite different, or they may vanish.", "r²SCAN can choose the wrong magnetic order, or give one to a crystal that really has none."], "caution": "Some of these results are doubtful; see the notes after them.", "structure": {"cell": {"a": 5.411, "c": 5.547}, "sites": [["Pm", "2a", 0, 0, 0], ["Np", "2c", 0, 0.5, 0.5], ["O", "8k", 0.2147, 0.7147, 0.2621]], "relaxed_in": "r²SCAN", "before_relaxation": {"source": "a calculated one from the Open Quantum Materials Database", "space_group": "P4/mbm", "cell": {"a": 5.401, "c": 5.522}, "sites": [["Pm", "2a", 0, 0, 0], ["Np", "2c", 0, 0.5, 0.5], ["O", "8k", 0.2247, 0.7247, 0.2627]]}}, "values": {"formation_energy_eV_per_atom": -3.587, "energy_above_hull_meV_per_atom": 8, "band_gap_eV": 0.84, "gap_is_direct": false, "least_direct_gap_eV": 0.94, "density_g_per_cm3": 9.12, "volume_Å3_per_atom": 13.53, "magnetic_order_without_4f_moments": "ferromagnetic", "kind_of_order_is_decided_in_this_method": false, "net_moment_without_4f_moments_μB_per_formula_unit": 2.0, "formation_energy_with_spin_orbit_eV_per_atom": -3.608, "band_gap_with_spin_orbit_eV": 0.77, "dimensions_of_bonding": 3, "is_polar": false, "nearest_neighbours_Å": {"Np–O": 2.11, "Pm–O": 2.42}, "neighbours": {"Pm": "8 O at 2.42 Å [PmO₈ cube]", "Np": "8 O (4 at 2.11 and 4 at 2.55 Å) [distorted NpO₈ cube]", "O": "2 Np at 2.11 and 2.55 Å and 2 Pm at 2.42 Å"}, "shortest_distances_of_other_pairs_Å": {"Pm–Pm": 3.83, "Np–Np": 3.83, "Pm–Np": 3.87}, "lowest_mixture_of_other_formulas": [{"formula": "Pm6NpO12", "space_group": "R-3", "share_of_atoms": 0.487, "formation_energy_eV_per_atom": -3.658, "structure_is_from": "Alexandria"}, {"formula": "Np2O5", "space_group": "C2/c", "share_of_atoms": 0.359, "formation_energy_eV_per_atom": -3.315, "structure_is_from": "the Materials Project"}, {"formula": "PmNp3O8", "space_group": "Cmmm", "share_of_atoms": 0.154, "formation_energy_eV_per_atom": -3.646, "structure_is_by_analogy": true}], "energy_above_that_mixture_meV_per_atom": -54}, "notes_on_the_results": {"notes": ["The earlier builds can't add it with PAW files that hold 4f electrons in the core. The runs started from the ground state's moments, but not from its filling of the f orbitals, and may have ended in another. The two runs' gaps are 0.84 eV with the coupling and 0.91 eV without it, and the gap that is given adds that change to the ground state's own. The run with the coupling was started afresh, and also from the state without it. The starts ended within 0.1 meV per atom of each other, and the first is given.", "Through its 8 O, Pm shares edges with 4 Pm and 8 Np. Through its 8 O, Np shares edges with 8 Pm and 4 Np.", "The crystal lies 8 meV per atom above another structure of this formula, one from Alexandria in space group R-3m. That structure has a formation energy of −3.595 eV per atom and 13.3 Å³ per atom, and is listed with 6 atoms in its primitive cell. On its own mesh of k-points, that structure's gap is 0.5 eV in r²SCAN (a full calculation may find another magnetic order, and a gap that differs by about 1 eV).", "Formation energies here have false steps from one lanthanide to the next. In our tests against measurement, and relative to La₂O₃, the sesquioxides in plain r²SCAN are bound too weakly by 0.4 eV for each Pr, 0.25 for Nd and 0.1 for Sm, and too strongly for Tb to Tm. The steps are smaller in alloys. The energy above the hull mostly cancels these steps. These calculations overstate the lanthanides' contraction. In our r²SCAN tests against measured cells, insulators' volumes were typically 2% too large with Pr or Nd and 1 to 2% too small with Dy to Tm, against 0.5% too large with Y, La or Lu.", "Promethium and neptunium have no stable isotopes, so this crystal is radioactive.", "The magnetic order is undecided, since the lowest states are too close to rank with confidence.", "The gap depends on the order: in r²SCAN and on the same k-points, another state, with opposed spins and no net moment, has a gap that is 0.18 eV wider.", "The band gap is indirect, from A to Z. Both edges of the gap belong to the majority spin. The least direct gap within one spin lies at Z. r²SCAN puts the filled 5f levels of neptunium too high and the empty ones too low, so the real gap may be much wider than r²SCAN's, as it was by 1.5 to 2 eV in our tests of three dioxides."]}, "run_times": {"relaxation_and_ground_state": ["The learned potential PET-OMat, first guess at the structure, which DFT may not use (12 atoms): 9 s on 4 vCPUs (Intel Xeon).", "Our DFT code, r²SCAN single point, 16 runs: from 13 s (12 atoms, 5×5×5 k-mesh, light settings) to 1.9 min (24 atoms, 48 k-points, spin-polarised, light settings) on 4 vCPUs (Intel Xeon), summing to 14 min.", "Our DFT code, r²SCAN single point, 11 runs (spin-polarised): from 11 s (12 atoms, 5×5×5 k-mesh, light settings) to 1.7 min (48 atoms, 32 k-points, light settings) on 16 vCPUs, summing to 6.5 min.", "Our DFT code, r²SCAN relaxation (12 atoms, 108 k-points, spin-polarised, 7 steps): 63 s on 16 vCPUs (Intel Xeon).", "Our DFT code, r²SCAN single point with band energies (12 atoms, 256 k-points, bands at 99 k-points, spin-polarised): 29 s on 16 vCPUs (Intel Xeon).", "Our DFT code, r²SCAN single point with band energies, 2 runs (12 atoms, 256 k-points, spin-polarised): 60 s (bands at 13 k-points) and 83 s (bands at 6 k-points) on 4 vCPUs (Intel Xeon).", "Our DFT code, r²SCAN single point with band energies (12 atoms, 5×5×5 k-mesh, bands at 15 k-points, spin-polarised): 30 s on 4 vCPUs (Intel Xeon).", "Our DFT code, r²SCAN+SOC single point with band energies, 2 runs (12 atoms, 5×5×5 k-mesh, bands at 15 k-points, with a search for the band edges over many further k-points): 1.7 min (after an SCF without the coupling) and 1.8 min on 4 vCPUs (Intel Xeon).", "Together these used 3.5 vCPU-hours."]}}